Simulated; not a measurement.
{"formula": "La2NbRh4As3", "space_group": "P-4m2", "property": "Bader charges", "method": {"name": "r²SCAN, with Bader's analysis of the density", "program": "our DFT code", "known_error": "In our tests on over 100 crystals, our DFT code's and VASP's mean charges of an element differed by 0.01 e in the median, and by about 0.3 e at most, in perchlorates, where our DFT code's match a calculation with all the electrons."}, "notes": ["Sites are numbered by element in the order of the structure's list, and are given only where an element's atoms differ by 0.05 e or more.", "A Bader charge is not an oxidation state: in a salt it's usually smaller, and in an alloy it also counts how the atoms share the space.", "Our own script averages the atoms' charges, and gives any maximum of the density on a bond between two like atoms of a non-metal or metalloid to those atoms.", "Electrons between the atoms, as in an electride, count as an atom's unless the density has a maximum there."], "structure": {"cell": {"a": 4.21, "c": 10.602}, "sites": [["La", "2g", 0, 0.5, 0.2587], ["Nb", "1a", 0, 0, 0], ["Rh", "1c", 0.5, 0.5, 0.5], ["Rh", "1d", 0, 0, 0.5], ["Rh", "2g", 0, 0.5, 0.867], ["As", "1b", 0.5, 0.5, 0], ["As", "2g", 0, 0.5, 0.6343]], "relaxed_in": "r²SCAN", "starting_structure": "a calculated one from the Alexandria database"}, "values": {"mean_charges_e": {"La": 1.55, "Nb": 1.06, "Rh": -0.68, "As": -0.48}, "charges_of_unlike_sites_e": {"Rh1": -0.39, "Rh2": -0.36, "Rh3": -0.98, "As1": -0.56, "As2": -0.44}, "mean_basin_volumes_Å3": {"La": 20.6, "Nb": 15.3, "Rh": 19.0, "As": 18.4}}, "ground_state": {"method": "r²SCAN", "program": "our DFT code", "energy_above_hull_meV_per_atom": 93, "magnetic_order": "none"}, "run_times": {"this_property": ["Our DFT code, r²SCAN single point with Bader charges (10 atoms, 486 k-points): 1.7 min on 4 vCPUs (Intel Xeon)."]}}